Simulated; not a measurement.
{"formula": "LiMnCrF6", "space_group": "P-31c", "property": "refractive index and optical absorption", "method": {"name": "r²SCAN+U by independent particles, moved to HSE06's gap, without excitons, local fields, phonons or spin–orbit coupling", "program": "dft", "known_error": "We have no test on magnets, and in our tests on 54 other crystals with direct gaps over 1.2 eV, it missed the refractive index measured below the gap by 3% on average."}, "notes": ["In a magnet one shift for all transitions is crude, and those within an ion's own shell, which colour many such crystals, are missing.", "The onsets share the error of HSE06's gap. In our tests on 44 magnetic insulators of 3d metals, HSE06 missed the measured gap, mostly an edge of absorption, by 0.7 eV on average, and was usually too wide.", "Coordinates of k are in the reciprocal axes of the conventional cell.", "The remaining notes are on the crystal's structure and ground state.", "In our tests on five chlorides and bromides, the gap in r²SCAN with a U was up to 1.5 eV too narrow. We have tested no fluoride, whose gap may be several eV too narrow.", "r²SCAN+U can choose the wrong magnetic order, or give one to a crystal that really has none."], "caution": "The crystal's structure or ground state is in some doubt; see the notes after the results.", "values": {"refractive_index_at_long_wavelengths": 1.52, "electronic_permittivity": 2.3, "refractive_index_at_589_nm": 1.53, "refractive_index_at_589_nm_by_polarisation": {"across c": 1.54, "along c": 1.5}, "birefringence_at_long_wavelengths": 0.04, "birefringence_at_589_nm": 0.042, "abbe_number": 63, "onset_of_direct_absorption_at_1_per_μm_eV": 5.01, "onset_above_band_gap_eV": 0.04, "onset_of_direct_absorption_at_10_per_μm_eV": 5.08, "direct_absorption_at_589_nm_per_μm": 0, "efficiency_of_an_ideal_solar_cell_0.5_μm_thick_by_direct_absorption_percent": 0.0}, "structure": {"cell": {"a": 5.264, "c": 8.667}, "sites": [["Li", "2b", 0, 0, 0], ["Mn", "2c", "1/3", "2/3", 0.25], ["Cr", "2d", "2/3", "1/3", 0.25], ["F", "12i", 0.0294, 0.3584, 0.6299]], "relaxed_in": "r²SCAN+U (U = 1.7 eV on Mn and 1 eV on Cr)", "starting_structure": "a calculated one from the Alexandria database"}, "ground_state": {"method": "r²SCAN+U", "program": "dft", "energy_above_hull_meV_per_atom": 62, "magnetic_order": "ferromagnetic", "kind_of_order_is_decided_in_this_method": false}, "notes_on_the_results": {"notes": ["Every transition is moved up by 1.44 eV, which makes the least direct gap 5.00 eV, as in HSE06. The band gap in HSE06 is 4.97 eV, and without phonons nothing is absorbed between the two.", "The transition across r²SCAN+U's least direct gap, at a point near k = (0.5, −0.25, 0.4), is forbidden or nearly so: its Kane energy 2|p|²/m is under 0.01 eV. No transition at that point up to 3.0 eV higher has a mean Kane energy of 1 eV. But absorption is strong just above that gap, so the transition across the least direct gap doesn't describe the edge.", "The polarisations' onsets lie close together: their spread, from where one reaches 1 per μm to where all do, is 0.02 eV.", "Up to 12 eV, the mean ε₂, smoothed by 0.1 eV, has 5 peaks, of which the lowest in energy and the most prominent are 0.42 at 5.1 eV, 2.8 at 9.3 eV, 3.0 at 10.0 eV and 2.2 at 11.0 eV.", "The remaining notes are on the crystal's structure and ground state.", "The crystal lies 62 meV per atom above another structure of this formula, one built by analogy with a form of LiMnVF₆, in space group P321.", "The magnetic order is undecided, since the lowest states are too close to rank with confidence.", "The gap depends on the order: in r²SCAN+U and on the same k-points, another state, with opposed spins and no net moment, has a gap that is 0.07 eV wider."]}, "run_times": {"this_property": ["HSE06 single point with band energies (18 atoms, 24 k-points, bands at 4 k-points, spin-polarised): 28 s on 16 vCPUs (AMD EPYC).", "r²SCAN+U single point with independent-particle optics (18 atoms, 245 k-points, 151 bands, k·p interpolation between the k-points, spin-polarised): 62 s on 16 vCPUs (Intel Xeon).", "r²SCAN+U single point with independent-particle optics (18 atoms, 245 k-points, 1 k-point for the optics, 50 empty bands, spin-polarised): 25 s on 16 vCPUs (AMD EPYC).", "Together these used 31 vCPU-minutes."]}}